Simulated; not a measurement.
{"formula": "RbSc2Br6", "space_group": "C2/m", "property": "effective masses", "method": {"name": "r²SCAN+rVV10 without spin–orbit coupling or phonons, as the bare bands' conductivity masses, averaged over each edge's carriers at 300 K", "program": "The DFT code and BoltzTraP2 26.3.1"}, "notes": ["A carrier's mass is the harmonic mean over directions.", "The distance to the next band is the least at one k-point, among the states within 0.1 eV of the edge.", "The moments are held in their order, which a real crystal may have lost at 300 K. Another order, even of nearly the same energy, can halve or double a heavy mass.", "Values are capped at 50 mₑ. A heavier mass is only rough, and the interpolation's noise can make it far too light.", "The remaining notes are on the crystal's structure and ground state.", "Without a U, the gap in r²SCAN+rVV10 of a compound with moments on an open d shell can be several times too narrow.", "r²SCAN+rVV10 can choose the wrong magnetic order, or give one to a crystal that really has none."], "caution": "Some of these results are doubtful; see the notes after them.", "values": {"electron_mass_mₑ": 4.8, "electron_masses_by_direction_mₑ": {"normal to the bc plane": 2.0, "along b": 12, "along c": 33}, "electron_density_of_states_mass_mₑ": 5.8, "effective_density_of_conduction_states_at_300_K_per_cm3": 3.5e+20, "distance_to_the_next_conduction_band_of_its_spin_eV": 0.04, "hole_mass_mₑ": 11, "hole_masses_by_direction_mₑ": {"along b": 4.9, "at 4° from [10−1]": 15, "at 13° from [101]": "over 50"}, "hole_density_of_states_mass_mₑ": 9.9, "effective_density_of_valence_states_at_300_K_per_cm3": 7.8e+20, "distance_to_the_next_valence_band_of_its_spin_eV": "over 3"}, "structure": {"cell": {"a": 6.831, "b": 11.561, "c": 7.878, "beta": 92.43}, "sites": [["Rb", "2a", 0, 0, 0], ["Sc", "4h", 0, 0.3483, 0.5], ["Br", "4i", 0.3714, 0, 0.7229], ["Br", "8j", 0.1682, 0.1768, 0.3108]], "relaxed_in": "r²SCAN+rVV10", "starting_structure": "a calculated one from the Alexandria database"}, "ground_state": {"method": "r²SCAN+rVV10", "program": "dft", "energy_above_hull_meV_per_atom": 22, "magnetic_order": "antiferromagnetic"}, "notes_on_the_results": {"notes": ["Holes: 4.92 mₑ along b, 15.1 at 4° from [10−1] and 190 at 13° from [101], with a harmonic mean of 10.9. Their density-of-states mass, with all bands and valleys, is 9.91 mₑ. At the edge's own wavevector, the next band of its spin lies 3.36 eV lower. Among the states within 0.1 eV of the edge, that vertical distance falls to about 3.14 eV.", "The gap of these bands, 0.75 eV, is well under HSE06's, 1.54, so their edges may be other states than the real ones, or have other shapes.", "The magnetic cell is twice as large as the crystal's primitive cell. That folds the bands, so the next band can be the same one, brought from another wavevector.", "The remaining notes are on the crystal's structure and ground state.", "The crystal's relaxation began in space group P-31m with 9 atoms in the primitive cell, and didn't keep that symmetry."], "on_the_method": {"known_error": "We have no test on magnets or on bands as narrow as its electrons' and holes', whose masses depend strongly on the functional, and whose real carriers often hop as small polarons."}}, "run_times": {"this_property": ["r²SCAN+rVV10 single point with band energies, 6 runs (18 atoms, 72 k-points, spin-polarised): from 19 s (bands at 1 k-point) to 2.1 min (bands at 320 k-points) on 16 vCPUs (Intel Xeon), summing to 6.4 min.", "BoltzTraP2, band interpolation and Boltzmann transport (18 atoms, 16 bands, 190 irreducible k-points): 5 s on 4 vCPUs (Intel Xeon).", "Together these used 1.7 vCPU-hours."]}}